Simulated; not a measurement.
{"formula": "MgHgSe2", "space_group": "R3m", "property": "Bader charges", "method": {"name": "r²SCAN+rVV10, with Bader's analysis of the density", "program": "our DFT code", "known_error": "In our tests on over 100 crystals, our DFT code's and VASP's mean charges of an element differed by 0.01 e in the median, and by about 0.3 e at most, in perchlorates, where our DFT code's match a calculation with all the electrons."}, "notes": ["Sites are numbered by element in the order of the structure's list, and are given only where an element's atoms differ by 0.05 e or more.", "A Bader charge is not an oxidation state: in a salt it's usually smaller, and in an alloy it also counts how the atoms share the space.", "Our own script averages the atoms' charges, and gives any maximum of the density on a bond between two like atoms of a non-metal or metalloid to those atoms.", "The values leave out spin–orbit coupling.", "The remaining notes are on the crystal's structure and ground state.", "Without spin–orbit coupling, a narrow gap in r²SCAN+rVV10 of a compound of Sb, Te, Hg or Tl can be too wide as well as too narrow."], "structure": {"cell": {"a": 4.283, "c": 20.75}, "sites": [["Mg", "3a", 0, 0, 0], ["Hg", "3a", 0, 0, 0.4967], ["Se", "3a", 0, 0, 0.3685], ["Se", "3a", 0, 0, 0.8761]], "relaxed_in": "r²SCAN+rVV10", "starting_structure": "a calculated one from the Alexandria database"}, "values": {"mean_charges_e": {"Mg": 1.65, "Hg": 0.43, "Se": -1.04}, "charges_of_unlike_sites_e": {"Se1": -1.34, "Se2": -0.74}, "mean_basin_volumes_Å3": {"Mg": 6.9, "Hg": 26.8, "Se": 38.1}}, "ground_state": {"method": "r²SCAN+rVV10", "program": "our DFT code", "energy_above_hull_meV_per_atom": 36, "magnetic_order": "none"}, "run_times": {"this_property": ["Our DFT code, r²SCAN+rVV10 single point with Bader charges (4 atoms, 392 k-points): 12 s on 4 vCPUs (AMD EPYC)."]}}